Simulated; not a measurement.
{"formula": "Pd8BBi2", "space_group": "C2/m", "property": "relaxed structure and formation energy", "method": {"name": "r²SCAN", "program": "dft", "known_error": "On alloys and other crystals with few anions or none in our tests, it missed measured formation enthalpies by 0.05 eV per atom and volumes by 1.5% on average. Its competing phases and elements may have used any of our builds. Put on one zero, their energies agreed within 0.13 meV per atom in nine of ten, but about one magnetic run in fifty ended in another state."}, "notes": ["A learned potential took the relaxation's first steps, and DFT finished it. No distortion of lower symmetry was looked for, except any that an order of spins or orbitals brings, so the crystal may be unstable against one.", "The values with spin–orbit coupling rest on a further run, with no atom moved. All the others leave it out. In our tests on four compounds of Pb, formation energies lay 0.12 eV per atom below measured enthalpies on average without the coupling, and 0.03 below with it.", "The hull is built from a list of measured and predicted phases of these elements, in the same method. Most of those were relaxed by a learned potential and then loosely by DFT, which in a few left the potential's cell as it was.", "In our tests the cohesive energies of 22 transition metals missed by 0.4 eV per atom on average, and a compound carries its elements' errors in proportion.", "Without spin–orbit coupling, which lowers free atoms of Tl, Pb, Bi and Po, the cohesive energy is too high.", "The states at the Fermi level are averaged over about 0.1 eV.", "A label such as Pd1 counts that element's sites, in the structure's order.", "Our list of phases has no other structure of this formula, so none was compared."], "values": {"formation_energy_eV_per_atom": -0.219, "energy_above_hull_meV_per_atom": 40, "cohesive_energy_eV_per_atom": 4.18, "band_gap_eV": 0.0, "states_at_fermi_level_per_eV_per_atom": 0.38, "unenhanced_sommerfeld_coefficient_mJ_per_K2_per_mol_of_atoms": 0.89, "density_g_per_cm3": 11.58, "volume_Å3_per_atom": 16.69, "magnetic_order": "none", "formation_energy_with_spin_orbit_eV_per_atom": -0.181, "band_gap_with_spin_orbit_eV": 0.0, "states_at_fermi_level_with_spin_orbit_per_eV_per_atom": 0.38, "dimensions_of_bonding": 3, "is_polar": false, "nearest_neighbours_Å": {"Pd–B": 2.06, "Pd–Pd": 2.72, "Pd–Bi": 2.81}, "neighbours": {"Pd1": "6 Pd (2 at 2.72, 2 at 2.90 and 2 at 3.16 Å) and 4 Bi (2 at 2.87 and 2 at 2.90 Å)", "Pd2": "1 B at 2.10 Å, 8 Pd at 2.75 to 3.02 Å and 2 Bi at 2.84 Å", "Pd3": "1 B at 2.06 Å, 8 Pd at 2.72 to 3.02 Å and 2 Bi at 2.81 and 3.10 Å", "B": "6 Pd (4 at 2.06 and 2 at 2.10 Å) [BPd₆ octahedron, angles 87 to 93°]", "Bi": "10 Pd at 2.81 to 3.10 Å"}, "shortest_distances_of_other_pairs_Å": {"Bi–Bi": 3.83}, "lowest_mixture_of_other_formulas": [{"formula": "Pd5Bi2", "space_group": "C2/m", "share_of_atoms": 0.636, "formation_energy_eV_per_atom": -0.256, "structure_is_from": "the Materials Project"}, {"formula": "Pd3B", "space_group": "Pnma", "share_of_atoms": 0.364, "formation_energy_eV_per_atom": -0.266, "structure_is_from": "the Materials Project"}], "energy_above_that_mixture_meV_per_atom": 40}, "structure": {"cell": {"a": 6.086, "b": 14.43, "c": 4.848, "beta": 120.44}, "sites": [["Pd", "4g", 0, 0.2211, 0], ["Pd", "4i", 0.2266, 0, 0.2875], ["Pd", "8j", 0.2365, 0.1027, 0.7958], ["B", "2c", 0, 0, 0.5], ["Bi", "4h", 0, 0.3309, 0.5]], "relaxed_in": "r²SCAN", "before_relaxation": {"source": "a calculated one from the Alexandria database", "space_group": "C2/m", "cell": {"a": 6.095, "b": 14.458, "c": 4.935, "beta": 119.88}, "sites": [["Pd", "4g", 0, 0.2202, 0], ["Pd", "4i", 0.2269, 0, 0.2847], ["Pd", "8j", 0.237, 0.1025, 0.7933], ["B", "2c", 0, 0, 0.5], ["Bi", "4h", 0, 0.3286, 0.5]]}}, "notes_on_the_results": {"notes": ["The formation energy is relative to fcc Pd (ferromagnetic in r²SCAN, unlike the real metal; the moments lower that metal by about 10 meV per Pd atom), α-rhombohedral B and rhombohedral Bi.", "No lower state came from starting with parallel spins."]}, "run_times": {"relaxation_and_ground_state": ["The learned potential PET-MAD, first guess at the structure, which DFT may not use (11 atoms): 20 s on 4 vCPUs (AMD EPYC).", "r²SCAN single point, 2 runs (11 atoms): 15 s (48 k-points, spin-polarised) and 15 s (189 k-points, light settings) on 4 vCPUs (AMD EPYC).", "r²SCAN single point, 3 runs (11 atoms): from 10 s (189 k-points, spin-polarised, light settings) to 16 s (540 k-points) on 16 vCPUs (AMD EPYC), summing to 36 s.", "r²SCAN relaxation, 2 runs (11 atoms): 21 s (240 k-points, 7 steps) and 29 s (540 k-points, 5 steps) on 16 vCPUs (AMD EPYC).", "r²SCAN single point with band energies (11 atoms, 280 k-points, bands at 378 k-points): 23 s on 16 vCPUs (AMD EPYC).", "r²SCAN single point with density of states (11 atoms, 96 k-points, 768-point k-mesh for the density of states): 16 s on 16 vCPUs (AMD EPYC).", "r²SCAN+SOC single point with density of states (11 atoms, 96 k-points, 768-point k-mesh for the density of states): 52 s on 16 vCPUs (AMD EPYC).", "Together these used 51 vCPU-minutes."]}}